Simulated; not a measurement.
{"formula": "Li3Al2", "space_group": "R-3m", "property": "relaxed structure and ground state", "method": {"name": "r²SCAN0", "program": "dft", "in_general": "The crystal is relaxed with density functional theory in a plane-wave PAW code, using r²SCAN0, a hybrid of r²SCAN with a quarter of exact exchange, with spin. DFT starts from a learned potential's guess (PET-MAD or PET-OMat) where that lies near the starting structure, and from the starting structure too where the guess goes far. A few collinear magnetic orders are tried wherever a moment survives, and the relaxation keeps the starting symmetry unless such an order lowers it. All this is at 0 K, for perfectly ordered crystals, without zero-point energy, spin–orbit coupling, a Hubbard U or long-range dispersion forces. Here r²SCAN relaxes each crystal first and searches its magnetic orders. r²SCAN0 then relaxes it again on a coarser k-mesh, and its energy is corrected to the usual mesh by the change that r²SCAN shows between the two. In HSE06, where we tested it, that leaves an error of about 2 meV per atom in an insulator, and up to 20 in a metal. Where both functionals give a crystal no moments and a gap of over 0.15 eV, and r²SCAN shows that the coarser mesh displaces its structure, that is corrected in the same way."}, "notes": ["r²SCAN0 began from r²SCAN's result, and ran on a coarser k-mesh. Its energy is corrected to the usual mesh by the change that r²SCAN shows between the two, which in a metal leaves it uncertain by 5 to 20 meV per atom."], "values": {"volume_Å3_per_atom": 16.1, "density_g_per_cm3": 1.54, "formation_energy_eV_per_atom": -0.213, "band_gap_eV": 0.0, "magnetic_order": "none"}, "structure": {"cell": {"a": 4.428, "c": 14.225}, "sites": [["Li", "3a", 0, 0, 0], ["Li", "6c", 0, 0, 0.4036], ["Al", "6c", 0, 0, 0.1956]], "relaxed_in": "r²SCAN0", "starting_structure": "a calculated one from the Materials Project", "before_relaxation": {"space_group": "R-3m", "cell": {"a": 4.434, "c": 14.119}, "sites": [["Li", "3a", 0, 0, 0], ["Li", "6c", 0, 0, 0.4022], ["Al", "6c", 0, 0, 0.1964]]}}, "notes_on_the_results": {"notes": ["Relaxed Li₃Al₂: space group R-3m, 5 atoms in the primitive cell, 16.10 Å³ per atom, 1.54 g/cm³", "Neighbours: Li1 has 6 Li at 2.74 Å and 8 Al (2 at 2.78 and 6 at 3.22 Å). Li2 has 7 Al (3 at 2.73, 1 at 2.96 and 3 at 3.12 Å) and 7 Li (4 at 2.74 and 3 at 3.24 Å). Al has 3 Al at 2.69 Å and 11 Li at 2.73 to 3.22 Å.", "Formation energy: −0.213 eV per atom, from bcc Li (space group Im-3m) and fcc Al (space group Fm-3m).", "Magnetism: no moments.", "r²SCAN had relaxed the crystal to 16.18 Å³ per atom.", "Band gap (r²SCAN0): none, so it is a metal."]}, "run_times": {"this_calculation": ["r²SCAN single point, 6 runs (5 atoms): from 3 s (100 k-points, spin-polarised) to 6 s (11×11×11 k-mesh) on 4 vCPUs, summing to 24 s.", "r²SCAN relaxation (5 atoms, 675 k-points, 5 steps): 5 s on 4 vCPUs (AMD EPYC).", "r²SCAN relaxation (5 atoms, 11×11×11 k-mesh, 4 steps): 6 s on 16 vCPUs (AMD EPYC).", "r²SCAN0 relaxation (5 atoms, 196 k-points, 4 steps): 45 s on 16 vCPUs (AMD EPYC).", "Together these used 16 vCPU-minutes."]}}